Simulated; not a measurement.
{"formula": "CsInTe2", "space_group": "C2/c", "property": "relaxed structure and ground state", "method": {"name": "r²SCAN", "program": "dft", "spin_orbit_shift_from": {"band gap": "r²SCAN+SOC", "formation energy": "r²SCAN+SOC"}, "in_general": "The crystal is relaxed with density functional theory in a plane-wave PAW code, using r²SCAN, a meta-GGA functional, with spin. DFT starts from a learned potential's guess (PET-MAD or PET-OMat) where that lies near the starting structure, and from the starting structure too where the guess goes far. A few collinear magnetic orders are tried wherever a moment survives, and the relaxation keeps the starting symmetry unless such an order lowers it. All this is at 0 K, for perfectly ordered crystals, without zero-point energy, spin–orbit coupling, a Hubbard U or long-range dispersion forces."}, "caution": "Some of these results are doubtful; see the notes after them.", "values": {"volume_Å3_per_atom": 44.48, "density_g_per_cm3": 4.69, "formation_energy_eV_per_atom": -0.94, "cohesive_energy_eV_per_atom": 2.85, "band_gap_eV": 1.87, "least_direct_gap_eV": 1.87, "formation_energy_with_spin_orbit_eV_per_atom": -0.936, "band_gap_with_spin_orbit_eV": 1.65, "magnetic_order": "none"}, "structure": {"cell": {"a": 12.561, "b": 12.561, "c": 18.311, "beta": 99.82}, "sites": [["Cs", "8f", 0.0354, 0.1864, 0.3958], ["Cs", "8f", 0.216, 0.4368, 0.1123], ["In", "8f", 0.1029, 0.1884, 0.6653], ["In", "8f", 0.1454, 0.437, 0.8336], ["Te", "4e", 0, 0.4232, 0.25], ["Te", "4e", 0, 0.9508, 0.25], ["Te", "8f", 0.0457, 0.3131, 0.9301], ["Te", "8f", 0.2052, 0.0618, 0.5704], ["Te", "8f", 0.2363, 0.1873, 0.2507]], "relaxed_in": "r²SCAN", "starting_structure": "a measured one from the Crystallography Open Database", "before_relaxation": {"space_group": "C2/c", "cell": {"a": 12.355, "b": 12.362, "c": 18.105, "beta": 99.89}, "sites": [["Cs", "8f", 0.0361, 0.1874, 0.3966], ["Cs", "8f", 0.2154, 0.4372, 0.1108], ["In", "8f", 0.1031, 0.1877, 0.6654], ["In", "8f", 0.1458, 0.4369, 0.8336], ["Te", "4e", 0, 0.4222, 0.25], ["Te", "4e", 0, 0.9527, 0.25], ["Te", "8f", 0.0461, 0.3127, 0.9304], ["Te", "8f", 0.2049, 0.0614, 0.5698], ["Te", "8f", 0.235, 0.1878, 0.2507]]}}, "measured": ["Measured at an unlisted temperature: a = 12.355 Å, b = 12.362 Å, c = 18.105 Å and β = 99.89° (Lin et al., Inorganic Chemistry, 2013; COD 4336326). The relaxed volume is 4.5% larger. In the measured cell, the relaxed fractional coordinates put every atom within 0.03 Å of its measured place."], "notes_on_the_results": {"notes": ["Relaxed CsInTe₂: space group C2/c, 32 atoms in the primitive cell, 44.48 Å³ per atom, 4.69 g/cm³", "Neighbours: Cs1 has 8 Te (6 at 3.85 to 3.97 and 2 at 4.46 to 4.51 Å) and 2 Cs at 4.44 and 4.45 Å. Cs2 has 8 Te (6 at 3.96 to 4.01 and 2 at 4.50 to 4.52 Å) and 2 Cs at 4.44 and 4.45 Å. In1 and In2 have 4 Te at 2.79 to 2.82 Å [InTe₄ tetrahedron, angles 104 to 114°]. Te1, Te2 and Te5 have 2 In at 2.79 to 2.80 Å (102 to 103° apart) and 4 Cs at 3.96 to 4.01 Å. Te3 and Te4 have 2 In at 2.81 to 2.82 Å (104 to 105° apart) and 4 Cs (2 at 3.85 to 3.97 and 2 at 4.46 to 4.52 Å).", "Formation energy: −0.940 eV per atom, from bcc Cs (space group Im-3m), tetragonal In (space group I4/mmm) and trigonal Te (space group P3_121).", "Magnetism: no moments survive from a start with parallel spins.", "Band gap (r²SCAN): 1.87 eV, direct, at Γ.", "Band gap in r²SCAN, with spin–orbit coupling: 1.65 eV, against 1.87 eV without it. The edges weren't searched for, so the gap with it may be narrower. With it the gap is direct, or nearly so.", "In r²SCAN the coupling raises the formation energy by 0.004 eV per atom, to −0.936."], "on_the_method": {"caveats": ["The edges weren't searched for, so the gap with spin–orbit coupling may be narrower. With it the gap is direct, or nearly so."]}}, "run_times": {"this_calculation": ["The learned potential PET-MAD, first guess at the structure, which DFT may not use (32 atoms): 13 s on 4 vCPUs (AMD EPYC).", "r²SCAN single point (32 atoms, 9 k-points, spin-polarised): 54 s on 16 vCPUs (Intel Xeon).", "r²SCAN single point (32 atoms, 9 k-points): 43 s on 4 vCPUs (AMD EPYC).", "r²SCAN relaxation, 2 runs (32 atoms): 23 s (9 k-points, 6 steps) and 72 s (30 k-points, 2 steps) on 16 vCPUs.", "r²SCAN single point with band energies, 2 runs (32 atoms, 9 k-points): 31 s (bands at 28 k-points) and 36 s (bands at 46 k-points) on 16 vCPUs (AMD EPYC).", "r²SCAN+SOC single point with band energies (32 atoms, 9 k-points, bands at 11 k-points): 55 s on 16 vCPUs (AMD EPYC).", "Together these used 76 vCPU-minutes."]}}